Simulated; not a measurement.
{"material": "amorphous In₉₄Zn₆ oxide", "nominal_atomic_percent": {"In": 38.06, "O": 59.51, "Zn": 2.43}, "how_its_cells_were_made": "The learned potential PET-MAD-S 1.6 cooled 6 melts of about 100 atoms (starting temperature 3300 to 3600 K) at 75 to 240 K/ps, with its pressure corrected to DFT's, to 45% of their starting temperature, and then to 300 K in a few ps. VASP, in r²SCAN+rVV10 without spin, then relaxed each glass's atoms and volume at 0 K. Springs kept the hot anions from pairing. So fast a quench leaves more disorder than a real glass has, and the composition may really crystallise or unmix.", "cell": "Number 3 of 6. One cell's values scatter about the glass's.", "atoms_in_the_cell": {"In": 38, "O": 59, "Zn": 2}, "structure": {"method": "A learned potential's quench, last relaxed in r²SCAN+rVV10 by our DFT code.", "cubic_cell_side_angstrom": 11.003, "positions_angstrom": {"In": [[9.69, 4.38, 3.24], [0.19, 5.22, 7.69], [0.31, 9.34, 1.48], [2.01, 3.67, 4.54], [4.4, 6.11, 6.4], [5.19, 7.95, 9.14], [3.72, 8.66, 0.95], [3.81, 8.59, 4.07], [7.33, 7.51, 4.25], [2.11, 10.41, 9.94], [10.1, 1.6, 10.32], [9.67, 9.93, 4.65], [2.91, 5.59, 9.7], [4.05, 1.1, 2.75], [8.13, 5.01, 9.16], [0.09, 7.85, 9.61], [7.75, 8.38, 7.58], [6.96, 10.17, 2.53], [5.27, 10.38, 6.07], [10.2, 2.43, 6.21], [7.52, 1.88, 8.29], [7.2, 2.35, 0.92], [10.7, 7.08, 4.36], [5.38, 4.76, 3.62], [5.11, 2.76, 6.5], [1.54, 10.92, 4.65], [8.39, 7.11, 1.28], [10.46, 10.66, 7.86], [5.65, 5.61, 0.72], [4.32, 2.36, 9.98], [7.72, 4.9, 6.17], [7.26, 1.77, 4.32], [10.01, 1.44, 2.44], [10.92, 4.62, 0.04], [2.09, 6.17, 2.49], [1.89, 2.52, 8.11], [8.48, 9.87, 10.51], [1.65, 8.14, 6.72]], "O": [[5.73, 0.75, 7.62], [3.9, 7.23, 2.52], [7.19, 8.94, 0.97], [1.82, 5.29, 0.63], [4.18, 9.69, 10.12], [5.26, 1.19, 4.94], [7.6, 6.36, 7.67], [8.36, 2.81, 2.68], [5.88, 3.82, 1.77], [9.55, 8.89, 8.58], [2.95, 7.17, 5.4], [4.36, 7.02, 10.84], [8.79, 0.4, 9.02], [0.03, 6.79, 6.4], [0.71, 5.22, 3.79], [10.65, 2.7, 4.12], [8.43, 0.18, 3.62], [9.85, 8.38, 0.28], [3.3, 4.42, 2.92], [0.53, 9.04, 5.13], [1.75, 8.61, 0.08], [9.41, 4.14, 7.27], [9.75, 5.53, 1.53], [1.09, 3.52, 6.43], [8.7, 0.66, 0.81], [3.44, 10.07, 2.52], [10.12, 5.88, 9.54], [4.43, 6.2, 8.37], [1.19, 9.52, 8.24], [1.62, 6.83, 8.55], [8.86, 5.79, 4.58], [7.28, 6.22, 10.63], [3.4, 1.83, 0.9], [3.84, 3.25, 8.08], [8.48, 3.14, 10.14], [10.91, 2.71, 0.92], [5.49, 8.55, 7.07], [10.82, 0.38, 5.9], [6.03, 6.17, 5.16], [0.92, 7.83, 2.76], [1.25, 4.15, 9.28], [5.87, 9.22, 4.13], [2.93, 1.03, 9.1], [6.59, 3.6, 4.93], [3.96, 4.25, 5.44], [0.22, 10.82, 10.78], [6.1, 1.03, 2.33], [3.19, 9.97, 5.59], [8.21, 8.9, 5.7], [6.67, 3.72, 7.76], [2.49, 1.66, 4.05], [4.22, 4.31, 10.71], [8.26, 1.62, 6.25], [10.99, 1.67, 8.33], [0.13, 10.77, 3.0], [6.84, 9.28, 9.28], [9.1, 8.24, 3.22], [6.2, 1.52, 10.19], [6.71, 6.4, 2.49]], "Zn": [[5.57, 10.83, 9.35], [2.98, 3.66, 1.17]]}}, "density": {"method": "The volume that VASP's r²SCAN+rVV10 gave after the learned potential's quench.", "known_error": "It was 4% from the measured density (root mean square) in 45 oxide glasses and dense films.", "g_per_cm3": 6.78}, "thermal_conductivity": {"method": "Calculated by the harmonic theory of Allen and Feldman, in r²SCAN+rVV10 without spin, by our plane-wave PAW DFT code. That relaxed the cell's atoms again at its volume, to 0.003 eV/Å, and found its force constants by perturbation theory, at 500 eV and Γ. They were interpolated to 4×4×4 wavevectors, with the long-ranged forces of the Born charges. A mode's diffusivity sums its couplings to the others by the heat flux, and we gave that sum's delta function a Gaussian's standard deviation of 0.97 meV, which is four spacings of the lower half of the modes. The modes have Bose–Einstein statistics, and the structure is frozen at every temperature. Anharmonicity, the long free paths of sound waves, any electrons' heat and a film's interfaces are left out.", "known_error": "It usually reads low, and it failed its check on films. For about 55 bulk oxide glasses at room temperature, it gave a median 0.8 of the measured value, and 0.65 to 1.1 for eight in ten. About a quarter of those were measured as diffusivities, which we multiplied by our own heat capacities. For 19 oxide and nitride films the median was 0.8 too, but that range was 0.5 to 1.6, and it predicted the changes between one laboratory's films no better than assuming none. In–Zn and In–Ga–Zn oxides read 0.45 to 0.75, and no oxide of Hf or Zr could be checked. Other temperatures are nearly unchecked, and the cold values can be much lower still, as Si₃N₄'s was at 100 K.", "at_300_k_w_per_m_k": 0.804, "along_x_y_and_z_at_300_k_w_per_m_k": [0.71, 0.824, 0.879], "by_temperature_w_per_m_k": {"100 K": 0.458, "150 K": 0.599, "200 K": 0.695, "250 K": 0.76, "300 K": 0.804, "400 K": 0.857, "500 K": 0.885, "600 K": 0.901}}, "dielectric_response": {"method": "Perturbation theory in r²SCAN+rVV10 by our DFT code, on a shifted 2×2×2 mesh, with the ions' part from the harmonic modes at Γ. One soft mode can dominate that part in a cell.", "known_error": "These weren't themselves checked against measurements. In 356 oxide cells both constants were a median 2% above those of a method in VASP, whose static constant erred by about 25% against measured oxides. That one was 1.6 to 1.8 times too high for five of nine films with much La or Zr, and only 0.4 to 0.6 of the four highest measured constants, those of Nb₂O₅, SrTa₂O₆, LaLuO₃ and a bismuth borate.", "electronic_dielectric_constant": 4.56, "static_dielectric_constant": 15.8, "mean_born_charges_e": {"In": 3.24, "O": -2.16, "Zn": 2.07}}, "notes_on_the_results": {"remarks": ["5 of the 6 melts showed Bragg peaks at first, and ended amorphous only when cooled again, faster."]}, "run_times": ["r²SCAN+rVV10 relaxation, perturbation theory with a field and Allen–Feldman sums in our DFT code (99 atoms): 712 s on 16 vCPUs (AMD EPYC)."]}